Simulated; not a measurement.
{"property": "binding energies and charge levels of a defect pair", "host": "θ-Al₂O₃", "formula": "Al2O3", "space_group": "C2/m", "defect": "an interstitial H next to an interstitial H", "symbol": "H_i–H_i", "method": "The defects' values and the gaps are calculated by DFT, and not measured. The main ones are the hybrid HSE06's, with PBE0's and r²SCAN's beside them where those were obtained. The program is the DFT code, a plane-wave PAW code, at 420 eV, with one mean-value k-point in each supercell. In every functional the cell is held at r²SCAN's lattice, and the host's sites and the distances between them are r²SCAN's. At each charge r²SCAN relaxed many starts in the small cell (sites, bonds made or broken, spins and random moves), and the best of those in the main cell. HSE06 then relaxed the best few at the charges that might be stable, with further starts where a carrier might settle on one atom. PBE0, whose gap is wider, relaxed HSE06's lowest states again. Charged cells have Kumagai and Oba's correction (Phys. Rev. B 89, 195205), by our own code, with the static permittivity. Band edges are the perfect crystal's in the same functional, a hybrid's from a coarse mesh plus r²SCAN's change to a fine one, and they aren't shifted to the measured gap. As a check of the size, r²SCAN's lowest structures were relaxed again in the large cell. There is no spin–orbit coupling, dispersion term or vibrational energy. Each run's spin is collinear and fixed. Open shells with no net spin were tried only on dangling bonds in a covalent crystal, or where some moments had turned over by themselves. Holes on separate anions were mostly tried only with parallel spins, so their net spin is undecided.", "known_error": "Against 60 measured levels of pairs, most of them in Si and none a deep one in an oxide, this method's HSE06 missed by 0.09 eV on average and by at most 0.42, so close levels or spins may be in the wrong order, and 14 of the 60 came out metastable or at or beyond a band's edge. Against 18 measured binding energies HSE06 missed by 0.21 eV on average and by at most 0.74, nearly always binding too strongly. Other functionals' values weren't checked against measurements. Levels in wide-gap oxides and nitrides are probably less sure, since they move with the share of exact exchange. The large cell moved about 95% of r²SCAN's levels and bindings by 0.09 eV or less, though it tends to move a layered host's further. Searching 61 defects again, with three times the random moves, found a lower state in HSE06 for 5 of them, by 0.2 to 0.5 eV, and at 7 of 183 stable charges.", "definitions": "The two parts are nearest neighbours of their kinds of site, and an interstitial lies beside its partner or on an atom beside it. A binding energy is the separate parts' energy less the pair's, so it's positive where they attract. At a fixed charge the parts share it in the cheapest way that their counted states allow, which may leave a hole (h⁺) or an electron (e⁻) to the crystal. At a given Fermi level each has its own stable charge, and electrons come and go at that level. A neutral defect is the lowest of its neutral state and its charged ones with their carriers given to the crystal, at the band's edge or self-trapped. Each charge has the lowest sites, shape and spin that were found for it, so a level may join states on unlike sites. Levels are thermodynamic. Stable charges, structures and unlabelled values are HSE06's. A level at or just beyond an edge is of a localised state, and may lie inside the real gap, above all where HSE06's is too narrow. Another functional's values are for the same charges, from its own valence band, and may lie outside its own gap. They're left out where no such state was obtained in it, or its lowest isn't counted. A state isn't counted if a carrier has over 30% of its weight spread on the far half of the atoms, so shallow, hydrogen-like levels are missing, and such a donor or acceptor shows as charged across the gap. Nor is one in which the host breaks down at an extreme charge, by joining its anions with more holes than the parts bring or by further atoms leaving their sites, though most that have a milder charge's shape do count, as do most pairs with v_O at +2. Such states weren't searched in full. A state's energy is its cell's less the perfect cell's, with its electrons exchanged at the valence band's top and no reservoir for its atoms. Its nearest atoms are in Å from its middle. An atom's moment is the spin in its share of the cell, which can be a neighbour's dangling bond's. A small v is a vacancy.", "notes_with_values_in_HSE06_unless_they_name_another_method": [], "band_gap_eV": {"HSE06": 6.57, "PBE0": 7.32, "r2SCAN": 5.55}, "binding_energies": {"at_fixed_charge": [{"reaction": "H_i(+1) + H_i(+1) → H_i–H_i(+2)", "binding_eV": {"HSE06": -0.44, "PBE0": -0.44, "r2SCAN": -0.44, "r2SCAN_in_the_large_cell": -0.43}}, {"reaction": "H_i(-1) + H_i(+1) → H_i–H_i(0)", "binding_eV": {"HSE06": 1.34, "PBE0": 1.34, "r2SCAN": 1.42, "r2SCAN_in_the_large_cell": 1.41}}, {"reaction": "H_i(-1) + H_i(-1) → H_i–H_i(-2)", "binding_eV": {"HSE06": -0.1, "PBE0": -0.1, "r2SCAN": -0.1, "r2SCAN_in_the_large_cell": -0.07}}], "by_fermi_level_in_HSE06": [{"fermi_level": "the valence band's top", "reaction": "H_i(+1) + H_i(+1) → H_i–H_i(+2)", "binding_eV": {"HSE06": -0.44}}, {"fermi_level": "mid-gap", "reaction": "H_i(+1) + H_i(+1) → H_i–H_i(+2)", "binding_eV": {"HSE06": -0.44}}, {"fermi_level": "the conduction band's bottom", "reaction": "H_i(-1) + H_i(-1) → H_i–H_i(-2)", "binding_eV": {"HSE06": -0.1}}], "between_neutral_defects_in_HSE06": {"binding_eV": {"HSE06": 3.49}, "with_their_carriers_in_the_crystal": []}}, "stable_charges_in_HSE06": [2, 0, -2], "charge_transition_levels": [{"transition": "(+2/0)", "above_valence_band_eV": {"HSE06": 3.45, "PBE0": 3.85, "r2SCAN": 2.53, "r2SCAN_in_the_large_cell": 2.54}, "below_conduction_band_in_HSE06_eV": 3.12}, {"transition": "(0/-2)", "above_valence_band_eV": {"HSE06": 5.07, "PBE0": 5.46, "r2SCAN": 4.22, "r2SCAN_in_the_large_cell": 4.19}, "below_conduction_band_in_HSE06_eV": 1.5}], "levels_of_metastable_charges_between": [{"transition": "(+2/+1)", "above_valence_band_eV": {"HSE06": 5.01, "r2SCAN": 3.91}, "below_conduction_band_in_HSE06_eV": 1.56}, {"transition": "(+1/0)", "above_valence_band_eV": {"HSE06": 1.9, "r2SCAN": 1.16}, "below_conduction_band_in_HSE06_eV": 4.67}, {"transition": "(0/-1)", "above_valence_band_eV": {"HSE06": 6.54, "r2SCAN": 5.6}, "below_conduction_band_in_HSE06_eV": 0.03}, {"transition": "(-1/-2)", "above_valence_band_eV": {"HSE06": 3.59, "r2SCAN": 2.84}, "below_conduction_band_in_HSE06_eV": 2.98}], "parts_alone": {"H_i": {"stable_charges_in_HSE06": [1, -1], "charge_transition_levels": [{"transition": "(+1/-1)", "above_valence_band_eV": {"HSE06": 4.34, "PBE0": 4.74, "r2SCAN": 3.46, "r2SCAN_in_the_large_cell": 3.46}, "below_conduction_band_in_HSE06_eV": 2.23}], "levels_of_metastable_charges_between": [{"transition": "(+1/0)", "above_valence_band_eV": {"HSE06": 5.41, "r2SCAN": 4.41}, "below_conduction_band_in_HSE06_eV": 1.15}, {"transition": "(0/-1)", "above_valence_band_eV": {"HSE06": 3.27, "r2SCAN": 2.51}, "below_conduction_band_in_HSE06_eV": 3.3}]}}, "states": [{"method": "HSE06", "charge": 2, "stable_for_fermi_levels_eV": [0.0, 3.45], "net_spin_μB": 0, "structure": "One H lies between the sites, with 1 O at 0.97 Å. One H lies between the sites, with 1 O at 0.97 Å. Those two atoms are 2.99 Å apart.", "energy_eV": {"HSE06": -36.361}, "of_which_Kumagai_Oba_correction_eV": 0.833, "nearest_atoms": ["H 0.00 -1.49 0.00", "H 0.00 1.49 0.00", "O -0.96 -1.46 0.14", "O -0.96 1.44 0.14", "O 1.37 2.85 -0.89", "O 1.37 -2.87 -0.90", "O 1.37 -0.01 -0.88", "Al -1.51 -1.48 -1.63", "Al -1.51 1.45 -1.63", "O 0.50 2.88 1.98", "O 0.50 -2.89 1.98", "Al 1.87 2.93 0.80", "Al 1.86 -2.94 0.79", "O 0.50 -0.01 1.94", "Al -1.35 3.01 1.47", "Al -1.34 -3.02 1.47", "Al -1.35 -0.01 1.53", "Al 1.92 -0.01 0.80"], "next_state_found": {"method": "HSE06", "higher_by_eV": {"HSE06": 0.08}, "net_spin_μB": 0, "structure": "One H lies between the sites, with 1 O at 0.98 Å. One H lies between the sites, with 1 O at 0.98 Å. Those two atoms are 2.29 Å apart."}}, {"method": "HSE06", "charge": 1, "stable_for_fermi_levels_eV": null, "net_spin_μB": 1, "structure": "One H lies between the sites, with 1 O at 0.97 Å. One H lies between the sites, with 1 O at 1.55 Å. Those two atoms are 2.94 Å apart. Its largest moments, in μB, are 0.54 on H and 0.18 on O.", "energy_eV": {"HSE06": -31.355}, "of_which_Kumagai_Oba_correction_eV": 0.224}, {"method": "HSE06", "charge": 0, "stable_for_fermi_levels_eV": [3.45, 5.07], "net_spin_μB": 0, "structure": "One H lies between the sites, with 1 H at 0.74 Å, 3 O at 1.87 to 1.97 Å and 2 Al at 1.92 Å. One H lies between the sites, with 1 H at 0.74 Å, 4 O at 1.90 to 2.26 Å and 2 Al at 1.91 Å. Those two atoms are 0.74 Å apart.", "energy_eV": {"HSE06": -29.458}, "of_which_Kumagai_Oba_correction_eV": 0, "nearest_atoms": ["H 0.13 0.00 -0.34", "H -0.13 0.00 0.34", "O 1.94 0.00 0.12", "O -0.78 1.48 1.34", "O -0.78 -1.48 1.34", "Al -1.15 -1.43 -0.40", "Al -1.15 1.43 -0.40", "O 0.19 1.47 -1.65", "O 0.19 -1.47 -1.65", "O -2.13 0.00 -0.71", "Al -1.06 0.00 2.50", "Al 2.07 -1.47 -1.04", "Al 2.07 1.47 -1.04"]}, {"method": "HSE06", "charge": -1, "stable_for_fermi_levels_eV": null, "net_spin_μB": 1, "structure": "One H lies between the sites, with 1 O at 1.50 Å. One H lies between the sites, with 2 Al at 1.62 to 1.63 Å. Those two atoms are 2.18 Å apart. Its largest moments, in μB, are 0.51 on H and 0.22 on O.", "energy_eV": {"HSE06": -22.918}, "of_which_Kumagai_Oba_correction_eV": 0.171}, {"method": "HSE06", "charge": -2, "stable_for_fermi_levels_eV": [5.07, 6.57], "net_spin_μB": 0, "structure": "One H lies between the sites, with 2 Al at 1.63 to 1.65 Å. One H lies between the sites, with 2 Al at 1.63 to 1.65 Å. Those two atoms are 2.35 Å apart.", "energy_eV": {"HSE06": -19.326}, "of_which_Kumagai_Oba_correction_eV": 0.74, "nearest_atoms": ["H 0.58 -0.70 0.75", "H -0.58 0.70 -0.75", "Al -1.55 -0.57 -1.07", "Al 1.55 0.57 1.07", "Al 1.52 -2.01 1.07", "Al -1.52 2.01 -1.07", "O 1.53 0.77 -0.70", "O -1.53 -0.77 0.70", "O -1.29 2.23 0.69", "O 1.28 -2.23 -0.69", "O 2.70 -0.74 1.46", "O -2.70 0.74 -1.47", "O 0.28 0.77 2.42", "O -0.28 -0.77 -2.43", "O 0.27 -2.22 2.43", "O -0.28 2.22 -2.43"]}], "search": {"charges_tried": [-4, -3, -2, -1, 0, 1, 2], "r2SCAN_relaxations_in_the_small_cell": 371, "r2SCAN_relaxations_in_the_main_cell": 40, "HSE06_relaxations": 8}, "host_crystal": {"lattice": "relaxed in r²SCAN", "primitive_cell_Å": ["0.0000 2.9092 0.0000", "-1.3529 0.0000 5.4543", "5.9033 -1.4546 -0.0127"], "atoms_Å": ["Al 0.6674 0.0000 1.6106", "Al 3.8830 1.4546 3.8310", "Al 3.7904 0.0000 0.9883", "Al 0.7599 1.4546 4.4533", "O 1.0732 0.0000 3.3170", "O 3.4771 1.4546 2.1246", "O 1.9574 0.0000 0.3608", "O 2.5929 1.4546 5.0808", "O 4.8216 0.0000 4.1177", "O -0.2713 1.4546 1.3239"], "static_permittivity_in_r2SCAN_xx_yy_zz": [8.1, 8.5, 8.4], "supercells": {"small": {"atoms": 100, "nearest_image_Å": 10.2}, "main": {"atoms": 190, "nearest_image_Å": 12.9, "matrix": [[4, -1, 0], [1, -1, -2], [3, 2, 1]], "k_point": [0.188, 0.353, 0.25]}, "large": {"atoms": 380, "nearest_image_Å": 16.2}}}, "run_times": ["search of many r²SCAN relaxations, four at a time, in the small cell, 9 runs (101 to 102 atoms): 616 to 1,303 s each on 16 vCPUs (AMD EPYC).", "r²SCAN relaxation, in the main cell, 41 runs: 33 to 224 s each on 8 vCPUs (AMD EPYC, Intel Xeon).", "HSE06 band edges, in the primitive cell (10 atoms): 11 s on 32 vCPUs (AMD EPYC).", "r²SCAN band edges, in the primitive cell, 2 runs (10 atoms): 6 to 38 s each on 32 vCPUs (AMD EPYC).", "HSE06 relaxation, in the main cell, 9 runs: 5 to 16 s each on one H100.", "r²SCAN relaxation, in the large cell, 4 runs: 4 to 6 s each on one H100.", "PBE0 relaxation, in the main cell, 4 runs: 5 s each on one H100.", "PBE0 band edges, in the primitive cell (10 atoms): 12 s on 32 vCPUs (AMD EPYC)."]}